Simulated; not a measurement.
{"formula": "Tl2MgPu3O12", "space_group": "C2/m", "property": "effective masses", "method": {"name": "r²SCAN without spin–orbit coupling or phonons, as the bare bands' conductivity masses, averaged over each edge's carriers at 300 K", "program": "The DFT code and BoltzTraP2 26.3.1"}, "notes": ["A carrier's mass is the harmonic mean over directions.", "The distance to the next band is the least at one k-point, among the states within 0.1 eV of the edge.", "The moments are held in their order, which a real crystal may have lost at 300 K. Another order, even of nearly the same energy, can halve or double a heavy mass.", "Values are capped at 50 mₑ. A heavier mass is only rough, and the interpolation's noise can make it far too light.", "In reality an actinide's 5f bands are much changed by spin–orbit coupling and by correlation, which are left out, so the figures for any edge that is made of them are only a rough guide.", "The remaining notes are on the crystal's structure and ground state.", "A partly filled 5f shell has several states in r²SCAN, and a calculation can end in one that is up to 0.1 eV per atom above the lowest, with another gap and another ranking of the magnetic orders. An order of the 5f electrons can distort a crystal far more here than it really does: in our tests it strained a cubic one by 3.5%.", "r²SCAN puts the filled 5f levels of plutonium too high and the empty ones too low, so the real gap may be much wider than r²SCAN's, as it was by 1.5 to 2 eV in our tests of three dioxides.", "The ground state's band edges weren't searched for again with spin–orbit coupling, so its gap with that may be too wide. The ground state's two gaps alone don't show whether spin–orbit coupling has inverted the bands.", "With spin–orbit coupling a gap in r²SCAN is usually too narrow, unless the bands are inverted, so it needn't be nearer the real one than the gap without.", "r²SCAN can choose the wrong magnetic order, or give one to a crystal that really has none."], "caution": "Some of these results are doubtful; see the notes after them.", "values": {"electron_mass_mₑ": 8.1, "electron_masses_by_direction_mₑ": {"along b": 3.1, "at 5° from the normal to the ab plane": 30, "at 5° from a": "over 50"}, "electron_density_of_states_mass_mₑ": 7.2, "effective_density_of_conduction_states_at_300_K_per_cm3": 4.9e+20, "distance_to_the_next_conduction_band_of_its_spin_eV": 0.05, "hole_mass_mₑ": 7.1, "hole_masses_by_direction_mₑ": {"along b": 2.4, "at 7° from the normal to the bc plane": "over 50", "at 7° from c": "over 50"}, "hole_density_of_states_mass_mₑ": 8.5, "effective_density_of_valence_states_at_300_K_per_cm3": 6.2e+20, "distance_to_the_next_valence_band_of_its_spin_eV": 0.37}, "structure": {"cell": {"a": 12.515, "b": 7.867, "c": 7.281, "beta": 120.56}, "sites": [["Tl", "4i", 0.3404, 0, 0.5064], ["Mg", "2a", 0, 0, 0], ["Pu", "2c", 0, 0, 0.5], ["Pu", "4e", 0.25, 0.25, 0], ["O", "4i", 0.064, 0, 0.3229], ["O", "4i", 0.3175, 0, 0.0697], ["O", "8j", 0.1294, 0.1858, 0.0594], ["O", "8j", 0.133, 0.201, 0.6809]], "relaxed_in": "r²SCAN", "starting_structure": "a calculated one from the Alexandria database"}, "ground_state": {"method": "r²SCAN", "program": "dft", "energy_above_hull_meV_per_atom": 103, "magnetic_order": "antiferromagnetic", "kind_of_order_is_decided_in_this_method": false}, "notes_on_the_results": {"notes": ["Electrons: 3.07 mₑ along b, 29.9 at 5° from the normal to the ab plane and 110 at 5° from a, with a harmonic mean of 8.15. Their density-of-states mass, with all bands and valleys, is 7.22 mₑ. At the edge's own wavevector, the next band of its spin lies 0.08 eV higher. Among the states within 0.1 eV of the edge, that vertical distance falls to about 0.05 eV.", "Holes: 2.41 mₑ along b, 120 at 7° from the normal to the bc plane and 830 at 7° from c, with a harmonic mean of 7.05. Their density-of-states mass, with all bands and valleys, is 8.50 mₑ. At the edge's own wavevector, the next band of its spin lies 0.65 eV lower. Among the states within 0.1 eV of the edge, that vertical distance falls to about 0.37 eV.", "The gap of these bands, 0.94 eV, is well under HSE06's, 2.56, so their edges may be other states than the real ones, or have other shapes.", "The magnetic cell is twice as large as the crystal's primitive cell. That folds the bands, so the next band can be the same one, brought from another wavevector.", "The remaining notes are on the crystal's structure and ground state.", "The crystal's relaxation began in space group R-3m with 18 atoms in the primitive cell, and didn't keep that symmetry.", "The ground state's moments on plutonium are the spins alone, without the orbital moments that spin–orbit coupling brings. The real moments on plutonium, and their order, may be quite different, or they may vanish.", "The magnetic order is undecided, since the lowest states are too close to rank with confidence.", "The gap depends on the order: in r²SCAN and on the same k-points, another state, with a net moment of 4.0 μB per formula unit, has a gap that is 0.12 eV narrower.", "Against the structure on which the magnetic orders were first compared, the lowest one's relaxation strains the crystal by up to 1.3% and shifts atoms by up to 0.69 Å."], "on_the_method": {"known_error": "We have no test on magnets or on bands as narrow as its electrons' and holes', whose masses depend strongly on the functional, and whose real carriers often hop as small polarons."}}, "run_times": {"this_property": ["r²SCAN single point with band energies, 6 runs (36 atoms, 75 k-points, spin-polarised): from 1.7 min (bands at 32 k-points) to 15 min (bands at 181 k-points) on 16 vCPUs, summing to 66 min.", "BoltzTraP2, band interpolation and Boltzmann transport (36 atoms, 20 bands, 173 irreducible k-points): 4 s on 4 vCPUs (Intel Xeon).", "Together these used 18 vCPU-hours."]}}